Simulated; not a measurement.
{"formula": "KCr3O8", "space_group": "C2/m", "property": "magnetic ordering temperature, exchange couplings and magnons", "method": {"name": "r²SCAN+U (U = 1 eV on Cr) fit to collinear orders' energies, with a classical Monte Carlo", "program": "The DFT code and UppASD 6.0.2", "known_error": "On oxides and fluorides with a U it was mostly too low, and came within a quarter of the measured ordering temperature for 7 of 9 in our first test but only 1 of 11 in a second, where it gave 0.1 to 2 times the measured one, and it was far too high for a ferromagnetic iodide."}, "notes": ["These values belong to the calculated collinear order, which may well not be the real one, and another order would have others.", "The couplings are from the energies of collinear orders, with the relaxed crystal held. 10 runs were made, in cells of up to 24 atoms. The k-meshes have 30 to 36 points.", "The model leaves out anisotropy, which can hold a collinear order against a small gain.", "The Curie–Weiss temperature is much rougher than an ordering temperature, and can have the wrong sign where couplings compete.", "A coupling's neighbours are the number of such pairs that an atom of its first site has, on average.", "With the same couplings, quantum spins S would have mean-field and Curie–Weiss temperatures (S + 1)/S times as large as these classical ones.", "With a U the couplings and magnons may still be too strong. Classical spins order too low, which can hide that in the temperature.", "An element's sites are numbered as they come in the structure.", "The remaining notes are on the crystal's structure and ground state.", "In our tests on oxides, the gap in r²SCAN with a U missed measured ones by 0.5 eV on average, and was about as often too wide as too narrow.", "r²SCAN+U can choose the wrong magnetic order, or give one to a crystal that really has none."], "caution": "Some of these results are doubtful; see the notes after them.", "structure": {"cell": {"a": 8.557, "b": 5.449, "c": 7.655, "beta": 95.12}, "sites": [["K", "2a", 0, 0, 0], ["Cr", "2c", 0, 0, 0.5], ["Cr", "4i", 0.374, 0, 0.7043], ["O", "4i", 0.2258, 0, 0.5537], ["O", "4i", 0.3167, 0, 0.897], ["O", "8j", 0.0179, 0.2489, 0.3183]], "relaxed_in": "r²SCAN+U (U = 1 eV on Cr)", "starting_structure": "a measured one from the Crystallography Open Database"}, "values": {"neel_temperature_K": null, "mean_field_temperature_K": null, "curie_weiss_temperature_K": -8.7, "model_keeps_the_order": false, "magnon_bandwidth_meV": null, "mean_spins_with_what_they_induce_μB": {"Cr1": 3.0}, "chief_couplings": [{"pair": "Cr1–Cr1", "distance_Å": 5.07, "neighbours": 4, "spins": "half opposed", "J_meV": 1.96}, {"pair": "Cr1–Cr1", "distance_Å": 5.45, "neighbours": 2, "spins": "opposed", "J_meV": -5.05}, {"pair": "Cr1–Cr1", "distance_Å": 7.66, "neighbours": 2, "spins": "parallel", "J_meV": 0.01}, {"pair": "Cr1–Cr1", "distance_Å": 8.86, "neighbours": 4, "spins": "half opposed", "J_meV": 0.0}, {"pair": "Cr1–Cr1", "distance_Å": 9.4, "neighbours": 4, "spins": "opposed", "J_meV": 0.0}]}, "measured": ["The measured magnetic order is antiferromagnetic, by magnetic susceptibility (quoted by Vidya et al., Physical Review B, 2005).", "A real order can be non-collinear, or repeat over a longer distance than any of the few arrangements that are calculated."], "ground_state": {"method": "r²SCAN+U", "program": "dft", "energy_above_hull_meV_per_atom": 0, "magnetic_order": "antiferromagnetic"}, "notes_on_the_results": {"notes": ["They are fitted to E = −Σ J e·e over pairs of unit vectors, so a positive J favours parallel spins. There are 5 couplings, out to 9.4 Å, which take in those of longer bonds. The fit has no separate term for 2 bonds within that reach. They have as many terms as there are energies, so nothing tests the fit.", "All of one atom's couplings add up to: Cr1 +10.1 meV. In such a sum each counts as positive where it favours this order. In the model, parallel spins lie 6.2 meV per spin above this order, with the structure held.", "Cooled in UppASD, the model ends in a spiral or canted state, 0.38 meV per spin below this order. That gain is 6.9% of the cooled state's energy. In that state the Cr1–Cr1 pairs at 5.07 Å that are opposed in this order have a mean cosine of +0.17, and the Cr1–Cr1 pairs at 5.07 Å that are parallel in this order have a mean cosine of +0.17.", "In a classical Monte Carlo (UppASD) the cooled state orders at 8.8 K, against 42 K in mean field. Since that state isn't the collinear order that was calculated, neither of its temperatures is given as a value. In one direction its order has next to no stiffness, since its layers or chains are hardly coupled or since couplings cancel, and a lone layer or chain of such spins never quite orders. So the Monte Carlo's figure is only an estimate: the temperature at which the order spreads across the finite sample that was simulated, or across one of its layers. Whether and where the real crystal orders would depend on its anisotropy and on quantum fluctuations, which are left out."]}, "run_times": {"this_property": ["r²SCAN+U single point, 10 runs (24 atoms, spin-polarised): from 8 s (30 k-points) to 12 s (32 k-points) on 16 vCPUs (AMD EPYC), summing to 94 s.", "UppASD, classical Heisenberg Monte Carlo temperature scan with the model's ground state (2 spins and 16 couplings per cell, supercells of some thousands of spins): 28 s on 16 vCPUs (AMD EPYC).", "Together these used 33 vCPU-minutes."]}}